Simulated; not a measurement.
{"formula": "SrB2S4", "space_group": "P2_1/c", "property": "band gap", "method": {"name": "HSE06, without phonons or spin–orbit coupling, but for the values that name the coupling", "program": "dft", "known_error": "In our tests on 150 semiconductors to which it gave 1 to 4 eV, HSE06 missed the measured gap by 0.3 eV on average, and was up to about 1 eV too narrow in ionic ones."}, "structure": {"cell": {"a": 6.513, "b": 14.203, "c": 6.12, "beta": 109.98}, "sites": [["Sr", "4e", 0.1894, 0.1034, 0.3044], ["B", "4e", 0.2706, 0.7278, 0.8203], ["B", "4e", 0.4653, 0.5839, 0.5689], ["S", "4e", 0.0855, 0.7389, 0.0064], ["S", "4e", 0.2674, 0.0077, 0.8564], ["S", "4e", 0.3703, 0.5997, 0.83], ["S", "4e", 0.4728, 0.1958, 0.0608]], "relaxed_in": "r²SCAN", "starting_structure": "a measured one from the Crystallography Open Database"}, "values": {"band_gap_eV": 3.82, "gap_type": "direct", "valence_top_at": "Γ", "conduction_bottom_at": "Γ", "least_direct_gap_eV": 3.82, "band_gap_with_spin_orbit_eV": 3.82}, "ground_state": {"method": "r²SCAN", "program": "dft", "energy_above_hull_meV_per_atom": 0, "band_gap_eV": 3.12, "magnetic_order": "none"}, "notes_on_the_results": {"notes": ["Spin–orbit coupling doesn't change the gap in r²SCAN on this structure, and so is taken not to change HSE06's."]}, "run_times": {"this_property": ["HSE06 single point with band energies (28 atoms, 12 k-points, bands at 1 k-point): 55 s on 16 vCPUs (AMD EPYC).", "r²SCAN+SOC single point with band energies (28 atoms, 20 k-points, with a search for the band edges over many further k-points): 7.9 min on 16 vCPUs (AMD EPYC).", "Together these used 2.4 vCPU-hours.", "Of these, the runs added for a study of the band edges with spin–orbit coupling (methods run: r²SCAN+SOC) used 2.1 vCPU-hours.", "A calculation may also rest on runs that weren't added for it."]}}